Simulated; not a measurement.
{"formula": "SrMgNiGa", "space_group": "R3m", "property": "relaxed structure and formation energy", "method": {"name": "r²SCAN", "program": "dft", "known_error": "On alloys and other crystals with few anions or none in our tests, it missed measured formation enthalpies by 0.05 eV per atom and volumes by 1.5% on average. Its competing phases and elements may have used any of our builds. Put on one zero, their energies agreed within 0.13 meV per atom in nine of ten, but about one magnetic run in fifty ended in another state."}, "notes": ["A learned potential took the relaxation's first steps, and DFT finished it. No distortion of lower symmetry was looked for, except any that an order of spins or orbitals brings, so the crystal may be unstable against one.", "The hull is built from a list of measured and predicted phases of these elements, in the same method. Most of those were relaxed by a learned potential and then loosely by DFT, which in a few left the potential's cell as it was.", "In our tests the cohesive energies of 22 transition metals missed by 0.4 eV per atom on average, and a compound carries its elements' errors in proportion.", "The states at the Fermi level are averaged over about 0.1 eV.", "Our list of phases has no other structure of this formula, so none was compared."], "values": {"formation_energy_eV_per_atom": -0.236, "energy_above_hull_meV_per_atom": 113, "cohesive_energy_eV_per_atom": 2.99, "band_gap_eV": 0.0, "states_at_fermi_level_per_eV_per_atom": 0.51, "unenhanced_sommerfeld_coefficient_mJ_per_K2_per_mol_of_atoms": 1.19, "density_g_per_cm3": 4.29, "volume_Å3_per_atom": 23.25, "magnetic_order": "none", "dimensions_of_bonding": 3, "is_polar": true, "nearest_neighbours_Å": {"Ni–Ga": 2.48, "Mg–Ni": 2.66, "Sr–Mg": 3.26}, "neighbours": {"Sr": "4 Mg (1 at 3.26 and 3 at 3.58 Å), 4 Ga (3 at 3.30 and 1 at 3.66 Å) and 3 Ni at 3.37 Å", "Mg": "3 Ni at 2.66 Å, 3 Ga at 2.70 Å and 4 Sr (1 at 3.26 and 3 at 3.58 Å)", "Ni": "3 Ga at 2.48 Å, 3 Mg at 2.66 Å and 3 Sr at 3.37 Å", "Ga": "3 Ni at 2.48 Å, 3 Mg at 2.70 Å and 4 Sr (3 at 3.30 and 1 at 3.66 Å)"}, "lowest_mixture_of_other_formulas": [{"formula": "Mg2Ni3Ga", "space_group": "R-3m", "share_of_atoms": 0.5, "formation_energy_eV_per_atom": -0.326, "structure_is_from": "OQMD"}, {"formula": "Sr8Ga7", "space_group": "P2_13", "share_of_atoms": 0.357, "formation_energy_eV_per_atom": -0.481, "structure_is_from": "the Materials Project"}, {"formula": "SrMg2", "space_group": "P6_3/mmc", "share_of_atoms": 0.125, "formation_energy_eV_per_atom": -0.111, "structure_is_from": "the Materials Project"}, {"formula": "Sr", "share_of_atoms": 0.018}], "energy_above_that_mixture_meV_per_atom": 113}, "structure": {"cell": {"a": 4.286, "c": 17.542}, "sites": [["Sr", "3a", 0, 0, 0], ["Mg", "3a", 0, 0, 0.1861], ["Ni", "3a", 0, 0, 0.4639], ["Ga", "3a", 0, 0, 0.7914]], "relaxed_in": "r²SCAN", "before_relaxation": {"source": "a calculated one from the Alexandria database", "space_group": "R3m", "cell": {"a": 4.304, "c": 17.747}, "sites": [["Sr", "3a", 0, 0, 0], ["Mg", "3a", 0, 0, 0.1876], ["Ni", "3a", 0, 0, 0.4612], ["Ga", "3a", 0, 0, 0.7892]]}}, "notes_on_the_results": {"notes": ["The formation energy is relative to fcc Sr (ferromagnetic in r²SCAN, unlike the real metal; the moments lower that metal by about 8 meV per Sr atom), hcp Mg, ferromagnetic fcc Ni and α-Ga.", "No lower state came from starting with parallel or opposed spins."]}, "run_times": {"relaxation_and_ground_state": ["The learned potential PET-OMat, first guess at the structure, which DFT may not use (4 atoms): 9 s on 4 vCPUs (AMD EPYC).", "r²SCAN single point, 10 runs: from 4 s (4 atoms, 338 k-points, light settings) to 28 s (8 atoms, 160 k-points, spin-polarised, light settings) on 4 vCPUs (AMD EPYC), summing to 2.1 min.", "r²SCAN relaxation (4 atoms, 500 k-points, 6 steps): 11 s on 4 vCPUs (AMD EPYC).", "r²SCAN relaxation (4 atoms, 2,560 k-points, 6 steps): 22 s on 16 vCPUs (AMD EPYC).", "r²SCAN single point with band energies (4 atoms, 500 k-points, bands at 264 k-points): 15 s on 4 vCPUs (AMD EPYC).", "Together these used 16 vCPU-minutes."]}}